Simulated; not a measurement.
{"formula": "Tl2S", "space_group": "R3", "property": "relaxed structure and ground state", "method": {"name": "LAK", "program": "VASP 6.6.1", "in_general": "The crystal is relaxed with density functional theory in VASP, a plane-wave PAW code, using LAK, a meta-GGA functional, with spin. DFT starts from a learned potential's guess (PET-MAD or PET-OMat) where that lies near the starting structure, and from the starting structure too where the guess goes far. A few collinear magnetic orders are tried wherever a moment survives, and the relaxation keeps the starting symmetry unless such an order lowers it. All this is at 0 K, for perfectly ordered crystals, without zero-point energy, spin–orbit coupling, a Hubbard U or long-range dispersion forces. VASP gives the energies, forces and stresses, and our own optimiser moves the atoms and the cell, with the stress corrected for the finite cutoff.", "caveats": ["Spin–orbit coupling, which is left out, may narrow or close this gap. In our tests on 202 insulators with thallium, pooled over methods from PBE and r²SCAN to hybrids and G₀W₀, it took 0.15 eV off the gap in the median, and up to 1.0."]}, "structure": {"cell": {"a": 12.8, "c": 20.026}, "sites": [["Tl", "9b", 0.0971, 0.8781, -0.0001], ["Tl", "9b", 0.1056, 0.5644, 0.9953], ["Tl", "9b", 0.1138, 0.5697, 0.3333], ["Tl", "9b", 0.2084, 0.4409, 0.8359], ["Tl", "9b", 0.2261, 0.1005, 0.8358], ["Tl", "9b", 0.2174, 0.0959, 0.4978], ["S", "3a", 0, 0, 0.0884], ["S", "3a", 0, 0, 0.4075], ["S", "3a", 0, 0, 0.7549], ["S", "9b", 0.001, 0.6671, 0.0972], ["S", "9b", 0.0011, 0.334, 0.735]], "relaxed_in": "LAK", "starting_structure": "a measured one from the Crystallography Open Database", "before_relaxation": {"space_group": "R3", "cell": {"a": 12.15, "c": 18.19}, "sites": [["Tl", "9b", 0.0773, 0.8743, 0], ["Tl", "9b", 0.0935, 0.562, 0.9812], ["Tl", "9b", 0.0948, 0.5679, 0.3122], ["Tl", "9b", 0.1986, 0.426, 0.8494], ["Tl", "9b", 0.2045, 0.0791, 0.8298], ["Tl", "9b", 0.2066, 0.0821, 0.496], ["S", "3a", 0, 0, 0.1146], ["S", "3a", 0, 0, 0.3859], ["S", "3a", 0, 0, 0.7187], ["S", "9b", 0.0025, 0.663, 0.105], ["S", "9b", 0.0099, 0.3425, 0.7248]]}}, "values": {"volume_Å3_per_atom": 35.08, "density_g_per_cm3": 6.96, "formation_energy_eV_per_atom": -0.538, "band_gap_eV": 0.94, "least_direct_gap_eV": 1.4, "magnetic_order": "none"}, "measured": ["Measured at an unlisted temperature: a = 12.150 Å and c = 18.190 Å (Giester et al., Journal of Solid State Chemistry, 2002; COD 9012277). The relaxed volume is 22.2% larger. In the measured cell, the relaxed fractional coordinates put the farthest atom 0.57 Å from its measured place. One Tl atom's 2 nearest Tl in the measured crystal lie at a mean of 3.49 Å, and in the relaxed one the same atoms lie at a mean of 4.07 Å. One Tl atom's 3 nearest S in the measured crystal lie at a mean of 2.90 Å, and in the relaxed one the same atoms lie at a mean of 3.00 Å. Either the calculation or the measurement may be at fault, since published coordinates are often much less sure than the cell."], "notes_on_the_results": {"notes": ["Relaxed Tl₂S: space group R3, 27 atoms in the primitive cell, 35.08 Å³ per atom, 6.96 g/cm³", "Neighbours: Tl1, Tl2, Tl3, Tl4, Tl5 and Tl6 have 3 S at 2.95 to 3.07 Å [TlS₃ trigonal pyramid]. S1, S2, S3, S4 and S5 have 6 Tl at 2.95 to 3.07 Å [STl₆ octahedron, angles 81 to 101°]. The shortest Tl–Tl distance is 3.98 Å.", "The strongest bonds, judged by their lengths, form layers, and the shortest contact between those is Tl–Tl at 4.06 Å.", "DFT ends in this structure from the starting structure.", "Formation energy: −0.538 eV per atom, from hcp Tl (space group P6_3/mmc) and orthorhombic S₈ (space group Fddd).", "Magnetism: no moments survive from a start with parallel spins.", "Band gap (LAK): 0.94 eV, indirect, from Γ to the zone-boundary point k = (0, 0.5, 1). The least direct gap is 1.40 eV, at Γ. Spin–orbit coupling, which is left out, may narrow or close this gap. In our tests on 202 insulators with thallium, pooled over methods from PBE and r²SCAN to hybrids and G₀W₀, it took 0.15 eV off the gap in the median, and up to 1.0. Here k is in the reciprocal axes of the conventional cell."]}, "run_times": {"this_calculation": ["The learned potential PET-MAD, first guess at the structure, which DFT may not use (27 atoms): 13 s on 4 vCPUs (AMD EPYC).", "VASP, LAK single point, 2 runs (27 atoms, 9 k-points, spin-polarised, light settings): 4.2 to 4.3 min each on 16 vCPUs (Intel Xeon).", "The learned potential PET-OMat, finite-difference Hessian to precondition DFT's relaxation, 8 runs (27 atoms): 11 to 19 s each on 4 vCPUs (AMD EPYC), summing to 2.1 min.", "VASP, LAK relaxation, 8 runs (27 atoms): from 6.1 min (4 k-points, 3 steps) to 28 min (3×3×3 k-mesh, 5 steps) on 16 vCPUs, summing to 2.2 h.", "VASP, LAK single point with band energies (27 atoms, 3×3×3 k-mesh, bands at 71 k-points): 40 min on 16 vCPUs (Intel Xeon).", "Together these used 48 vCPU-hours."]}}